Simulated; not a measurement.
{"fragment": "C2H5", "formula": "C2H5", "face": "Pt(111)", "about": "Part of a network of reactions for the thermal atomic layer deposition of Pt on itself. The slab was cut from the crystal at rev-vdW-DF2's lattice (a = 3.954 Å), and is 6.8 Å thick, with its lowest 50% of atoms held. In rev-vdW-DF2's tests of this slab with Cl, CO and an adatom, a finer k-mesh than the energies' moved an energy of adsorption by up to 0.02 eV (1.5%), a wider cell (where the site was the same) by 0.03 eV (1.7%), and more held layers by 0.04 eV (2.7%), where the percentages are of those energies' mean size.", "method": "Plane-wave PAW DFT. rev-vdW-DF2 made the structures and vibrations, from starts that learned potentials proposed, and r²SCAN+rVV10, optB88-vdW and RPBE are single points on those structures. optB88-vdW is close kin to rev-vdW-DF2, so their agreement shows little, and RPBE has no dispersion, so it binds large fragments too weakly. A star marks what is adsorbed. Each fragment is alone in its cell on a clean face, where a film that grows is crowded and rough. Energies are electronic, with no zero-point energy unless they say so. The slab is Pt76, with its lowest 38 atoms held, in a cell of 1.29 nm² by 25 Å, with a dipole correction. Its k-mesh is 2×2 shifted for structures and 3×3 shifted for energies, which are extrapolated from a Gaussian smearing of 0.2 eV. Each energy had a search for lower electronic states. rev-vdW-DF2's also tested for a magnet, and the other methods have spin only where it found one. Free molecules and solids were relaxed in rev-vdW-DF2 too, in cells and meshes of their own, and each method has one cutoff for them and the slab. Atoms count as bonded within 1.22 times the sum of their covalent radii plus 0.1 Å, and hollows of different stacking aren't told apart. Wavenumbers are with the slab held still, so by the reduced mass the stretch of a bond to one of its atoms is too low, by up to about half where that atom is much the lighter.", "search": "The learned potential PET-MAD relaxed 40 starts, which were made by docking it at random sites. It then tried 16 changes to the lowest. Another learned potential relaxed 96 more starts. DFT relaxed 2 of the proposed structures.", "known_errors": ["Against 9 binding energies of H, O and small molecules on Ru, Rh and Ir, derived from measurements, the mean absolute error was 0.33 eV (29% of the mean size) in rev-vdW-DF2, 0.49 (43%) in r²SCAN+rVV10, 0.33 (29%) in optB88-vdW and 0.29 (25%) in RPBE. In rev-vdW-DF2, all of them were too strong. RPBE's error is mostly that of NH₃ and two alkanes, which it binds too weakly or not at all. In rev-vdW-DF2, 7 differences between them of over 0.2 eV (0.61 on average) were 25% off, and 100% had the right sign. So rev-vdW-DF2 missed our pass mark (0.2 eV and 25%, with differences under 50% off and 85% right in sign). Trends between faces are barely tested. No measured case had a halogen, a precursor or a large ligand, or was on Mo or a compound.", "A random 75 early fragments were searched again, about three times as hard and from another seed. In rev-vdW-DF2 that found a state over 0.1 eV lower (3% of a mean formation energy) in 6 of them, by at most 0.8 eV. The larger ones among them had had about 50 to 65 starts on PET-MAD, where later ones have 112."], "formation_energy_eV": {"reaction": "2 CH4(g) → C2H5* + 1.5 H2(g)", "rev-vdW-DF2": 0.69, "r²SCAN+rVV10": 0.66, "optB88-vdW": 0.65, "RPBE": 1.46, "range": "0.81 eV, 94% of their mean size (0.04 eV without RPBE)", "signs": "agree"}, "in_rev-vdW-DF2": {"bonded": "C to 1 Pt", "bonds_to_the_slab_Å": {"C1–Pt(s)": [2.09]}, "own_bonds_Å": {"C1–H2": 1.1, "C1–H3": 1.1, "C1–C4": 1.51, "C4–H5": 1.1, "C4–H6": 1.1, "C4–H7": 1.11}, "bader_charge_e": 0.06, "bader_charges_e": {"C1": -0.04, "H2": 0.03, "H3": 0.02, "C4": 0.03, "H5": 0.01, "H6": 0.01, "H7": 0.02}, "work_function_eV": {"clean": 5.95, "with_it": 5.54}, "d_band_centre_of_the_bonded_atoms_when_clean_eV": -2.18, "largest_move_of_a_slab_atom_Å": 0.21, "wavenumbers_cm-1": "48 82 102 234 258 466 673 888 915 1006 1132 1197 1338 1399 1407 1414 2890 2939 2952 2964 3003", "structure_Å": "C1 0.00 0.00 2.30; H2 -0.49 -0.95 2.55; H3 -0.68 0.83 2.54; C4 1.35 0.15 2.97; H5 2.03 -0.68 2.72; H6 1.84 1.10 2.71; H7 1.20 0.14 4.07; Pt(s) 0.07 -0.01 0.21"}, "run_times": ["a search for a fragment's poses with the learned potential PET-MAD (83 atoms): 139 s on 16 vCPUs (AMD EPYC).", "relaxations with a learned potential, and not DFT (83 atoms): 11 s on one shared H100.", "rev-vdW-DF2 relaxation of a slab, 3 runs (76 to 83 atoms): 85 to 494 s each on 16 vCPUs (AMD EPYC, Intel Xeon).", "rev-vdW-DF2 single point on a slab, with a search for lower electronic states, 3 runs (76 to 83 atoms): 26 to 691 s each on 16 vCPUs (AMD EPYC, Intel Xeon).", "r²SCAN+rVV10 single point on a slab, with a search for lower electronic states, 2 runs (76 to 83 atoms): 201 to 975 s each on 16 vCPUs (AMD EPYC, Intel Xeon).", "optB88-vdW single point on a slab, with a search for lower electronic states, 2 runs (76 to 83 atoms): 106 to 211 s each on 16 vCPUs (AMD EPYC, Intel Xeon).", "RPBE single point on a slab, with a search for lower electronic states, 2 runs (76 to 83 atoms): 88 to 215 s each on 16 vCPUs (Intel Xeon).", "rev-vdW-DF2 force constants of an adsorbate by finite differences in the DFT code, 2 runs (83 atoms): 848 to 1,634 s each on 16 vCPUs (AMD EPYC, Intel Xeon)."]}